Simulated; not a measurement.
{"material": "TiPdGe on N-terminated diamond(111)", "family": "contacts to diamond", "design": {"semiconductor": "diamond", "face": "(111)", "contact": "TiPdGe", "termination": "N"}, "name": "TiPdGe on N-terminated diamond(111)", "semiconductor": "diamond", "semiconductor_face": "(111)", "contact": "TiPdGe", "contact_structure": "relaxed from COD 8102974", "contact_space_group": "P-62m", "spin": "none, so any magnetic order is left out", "terminating_element": "N", "segregated_element": null, "method": "Periodic cells of alternating semiconductor and contact, each with two interfaces and its own orientation of the contact, which takes the strain. The learned potential PET-MAD chose each cell's endings and arrangement. Our DFT code then relaxed all but the semiconductor's middle in r²SCAN (PAW, 480 eV). A barrier joins r²SCAN's Fermi level to the bulk's HSE06 band edges through the electrostatic potential in that middle, with spin–orbit coupling in the valence edge. It and the interface energy are means of the cell's two interfaces. The interface energy is against the bulk semiconductor and the strained contact, whose strain energy is the learned potential's, at the chemical potentials given, which are in the middle of any range that is left free, and against the pure element for any added atoms. That with no reservoir has each cell at the potentials that favour it least, of those that the two crystals allow. A relaxation has settled once its forces are under 0.12 eV/Å and the next step promises under 0.03 eV, or once they are under 0.35 eV/Å and two steps have gained under 0.03 eV.", "check_against_measurements": {"summary": "This method failed its comparison with measurements on such contacts. Against published hole barriers of 38 contacts on bare or terminated diamond, it was 0.62 eV off (root mean square), and 0.31 eV too high on average. The difference between two contacts or terminations was 0.66 eV off, which ties with the 0.67 eV of predicting none. Compounds and interface energies are unchecked. That comparison came before terminated faces were made to keep their order, and a rerun of most of those cases was no better. The calculated gap is 5.30 eV, against a measured 5.47 (as quoted by Baumann and Nemanich, Journal of Applied Physics 83, 2072, 1998). So these values are this method's, and aren't known to be a real contact's.", "properties": {}}, "notes": ["with one cell, the barrier is that of the arrangement found, and another search could give a different one", "every interface is clean and at 0 K; the search lets the outer 3 to 4 Å of each crystal mix, which for a reactive metal can take up most or all of the contact, as that may be only 11 Å thick", "the search is short and can miss the lowest arrangement, and the barriers have no image lowering or band bending", "the k-mesh is shifted to leave out the zone's centre, so states at a band's very edge aren't sampled; a negative barrier means that the Fermi level lies in the band, and its size is rough", "VASP supplied the band edges' small steps from the k-mesh to the true extrema, and the spin–orbit shift", "each face has one terminating atom for each of its outer atoms, and the search favoured arrangements that keep that layer on it under the contact"], "electron_barrier_eV": 3.03, "hole_barrier_eV": 2.27, "hse06_band_gap_eV": 5.3, "interface_energy_J_per_m2": 2.35, "interface_energy_with_no_reservoir_J_per_m2": 3.1, "values_are": "means over the cells", "cells_without_a_result": 0, "barrier_standard_error_eV": 0.2, "barrier_standard_error_is": "from the difference between a cell's two interfaces", "chemical_potentials_against_the_elements_eV": {"C": 0.0, "Ti": -0.71, "Pd": -0.71, "Ge": -0.71}, "cells": [{"contact_face": "(0001)", "contact_strains_percent": [1.0, 1.0], "area_angstrom2": 38.4, "formula": "C140Ge10N14Pd9Ti12", "electron_barrier_eV": 3.03, "hole_barrier_eV": 2.27, "interface_energy_J_per_m2": 2.35, "rough_electron_barriers_at_the_semiconductors_upper_and_lower_faces_from_the_field_in_its_middle_eV": [3.23, 2.83], "k_mesh": [6, 6, 1], "largest_force_eV_per_angstrom": 0.308, "relaxation_settled": true, "thickest_mixed_layer_angstrom": 0.0, "contact_atoms": 31, "contact_atoms_over_3.6_angstrom_from_the_semiconductors": 23, "structure_from_the_learned_potential": {"lattice_angstrom": [[-1.259, 6.541, 0.0], [-5.035, -4.361, 0.0], [1.207, 1.895, 35.827]], "species": ["Ge", "Pd", "Ge", "Pd", "Pd", "Ti", "Ti", "Ti", "Ge", "N", "N", "N", "N", "N", "N", "N", "C", "C", "C", "C", "C", "C", "C", "C", "C", "C", "C", "C", "C", "C", "C", "C", "C", "C", "C", "C", "C", "C", "C", "C", "C", "C", "C", "C", "C", "C", "C", "C", "C", "C", "C", "C", "C", "C", "C", "C", "C", "C", "C", "C", "C", "C", "C", "C", "C", "C", "C", "C", "C", "C", "C", "C", "C", "C", "C", "C", "C", "C", "C", "C", "C", "C", "C", "C", "C", "C", "C", "C", "C", "C", "C", "C", "C", "C", "C", "C", "C", "C", "C", "C", "C", "C", "C", "C", "C", "C", "C", "C", "C", "C", "C", "C", "C", "C", "C", "C", "C", "C", "C", "C", "C", "C", "C", "C", "C", "C", "C", "C", "C", "C", "C", "C", "C", "C", "C", "C", "C", "C", "C", "C", "C", "C", "C", "C", "C", "C", "C", "C", "C", "C", "C", "C", "C", "C", "C", "C", "N", "N", "N", "N", "N", "N", "N", "Ti", "Ge", "Ti", "Ti", "Ge", "Pd", "Ge", "Pd", "Pd", "Ti", "Ti", "Ti", "Ge", "Ge", "Ge", "Pd", "Pd", "Pd", "Ti", "Ti", "Ti", "Ge"], "cartesian_positions_angstrom": [[-0.308, -0.214, -15.311], [-1.493, 3.821, -15.199], [-4.076, -0.886, -15.192], [-2.469, 1.082, -15.134], [-4.381, 3.289, -15.044], [-5.132, -2.871, -13.29], [-5.154, 1.055, -13.259], [-2.324, -0.958, -13.164], [-2.642, 2.926, -13.169], [-6.188, 2.219, -12.082], [-2.688, 4.446, -12.014], [-3.933, -1.689, -11.989], [-3.559, 1.665, -11.972], [-2.7, 0.498, -11.941], [-5.064, -0.711, -11.922], [-1.07, 2.581, -11.896], [-6.281, 2.179, -10.624], [-2.564, 4.364, -10.575], [-3.784, -2.109, -10.542], [-3.759, 2.114, -10.543], [-2.538, 0.091, -10.511], [-1.235, 2.231, -10.475], [-5.049, -0.094, -10.458], [-5.023, 2.913, -10.126], [-1.271, 5.068, -10.078], [-2.524, -1.411, -10.035], [-1.247, 0.753, -10.044], [-2.528, 2.902, -10.014], [-3.797, 0.708, -9.954], [-5.031, -1.469, -9.883], [-5.023, 2.913, -8.513], [-1.264, 5.083, -8.496], [-2.517, -1.434, -8.479], [-2.528, 2.91, -8.475], [-1.245, 0.738, -8.478], [-3.797, 0.716, -8.442], [-5.031, -1.466, -8.408], [-5.046, 1.461, -7.97], [-1.255, -0.719, -7.974], [-2.524, 1.452, -7.962], [-3.778, 3.643, -7.971], [-5.023, -2.915, -7.951], [-1.263, 3.633, -7.954], [-3.776, -0.73, -7.928], [-5.038, 1.452, -6.42], [-2.513, 1.45, -6.419], [-1.258, -0.724, -6.423], [-5.032, -2.92, -6.413], [-3.774, 3.639, -6.42], [-3.772, -0.728, -6.403], [-1.264, 3.634, -6.418], [-3.776, 2.182, -5.914], [-2.514, 4.367, -5.906], [-6.293, 2.174, -5.9], [-1.258, 2.177, -5.901], [-5.038, -0.003, -5.901], [-2.514, -0.002, -5.902], [-3.776, -2.185, -5.902], [-2.519, 4.36, -4.367], [-3.778, 2.183, -4.371], [-0.002, -0.007, -4.363], [-2.516, -0.001, -4.367], [-5.034, 0.0, -4.362], [-1.255, 2.172, -4.362], [-3.773, -2.186, -4.367], [-5.032, -1.457, -3.856], [-1.259, 5.084, -3.851], [-3.773, 0.728, -3.855], [-5.039, 2.904, -3.853], [-1.259, 0.719, -3.851], [-2.515, 2.904, -3.855], [-2.517, -1.455, -3.854], [-5.036, -1.454, -2.313], [-1.259, 5.088, -2.313], [-3.777, 0.727, -2.313], [-5.036, 2.907, -2.313], [-1.259, 0.727, -2.313], [-2.518, 2.907, -2.313], [-2.518, -1.454, -2.313], [-3.777, -0.727, -1.799], [-5.036, 1.454, -1.799], [-2.518, 1.454, -1.799], [-3.777, 3.634, -1.799], [-5.036, -2.907, -1.799], [-1.259, 3.634, -1.799], [-1.259, -0.727, -1.799], [-3.777, -0.727, -0.257], [-5.036, 1.454, -0.257], [-2.518, 1.454, -0.257], [-3.777, 3.634, -0.257], [-5.036, -2.907, -0.257], [-1.259, 3.634, -0.257], [-1.259, -0.727, -0.257], [-2.518, 0.0, 0.257], [-3.777, 2.18, 0.257], [-1.259, 2.18, 0.257], [-2.518, 4.361, 0.257], [-3.777, -2.18, 0.257], [-5.036, 0.0, 0.257], [-1.259, 6.541, 0.257], [-2.518, 0.0, 1.799], [-3.777, 2.18, 1.799], [-1.259, 2.18, 1.799], [-2.518, 4.361, 1.799], [-3.777, -2.18, 1.799], [-5.036, 0.0, 1.799], [-1.259, 6.541, 1.799], [-1.259, 0.727, 2.313], [-2.518, 2.907, 2.313], [-5.036, -1.454, 2.313], [-1.259, 5.088, 2.313], [-2.518, -1.454, 2.313], [-3.777, 0.727, 2.313], [-5.036, 2.907, 2.313], [-1.266, 0.728, 3.853], [-2.518, 2.906, 3.853], [-5.035, -1.453, 3.854], [-1.258, 5.086, 3.86], [-2.516, -1.458, 3.853], [-3.779, 0.726, 3.847], [-5.03, 2.907, 3.856], [-3.775, -0.72, 4.36], [-5.042, -2.909, 4.36], [-3.769, 3.633, 4.374], [-5.029, 1.452, 4.371], [-1.261, -0.728, 4.37], [-2.523, 1.454, 4.369], [-1.261, 3.629, 4.378], [-5.048, -2.916, 5.89], [-3.786, -0.723, 5.893], [-3.768, 3.63, 5.912], [-5.031, 1.45, 5.906], [-1.264, -0.74, 5.912], [-2.512, 1.44, 5.916], [-1.257, 3.626, 5.93], [-3.795, -2.174, 6.372], [-6.286, 2.178, 6.394], [-3.765, 2.173, 6.43], [-1.262, 2.164, 6.444], [-2.527, -0.02, 6.433], [-2.508, 4.347, 6.441], [-5.042, 0.006, 6.438], [-3.796, -2.169, 7.87], [-5.015, -4.345, 7.903], [-3.764, 2.18, 7.982], [-2.522, -0.043, 7.989], [-2.51, 4.34, 8.001], [-1.254, 2.143, 8.014], [-5.053, 0.018, 7.998], [-5.009, 2.979, 8.429], [-2.555, -1.53, 8.45], [-1.231, 0.626, 8.472], [-1.271, 5.156, 8.48], [-5.064, -1.432, 8.511], [-3.78, 0.719, 8.507], [-2.491, 2.854, 8.559], [-4.821, 3.373, 9.845], [-2.779, -1.91, 9.866], [-1.041, 0.193, 9.885], [-1.387, 5.597, 9.918], [-3.82, 0.682, 9.927], [-5.102, -1.396, 9.948], [-2.447, 2.712, 10.09], [-0.923, 1.706, 11.023], [-2.268, 4.357, 11.071], [-4.152, 2.101, 11.082], [-3.768, -0.741, 11.141], [-4.136, -2.66, 13.143], [-1.929, -1.398, 13.188], [-2.795, 0.969, 13.164], [-1.269, 3.007, 13.302], [-5.307, 1.373, 13.42], [-3.683, 2.826, 15.045], [-0.873, 0.779, 15.055], [-4.018, -0.663, 15.029], [-1.673, 4.628, 15.161], [-2.87, 1.002, 16.891], [-4.121, -2.662, 16.909], [-2.032, -1.332, 16.984], [-1.252, 2.901, 16.957], [-5.323, 1.392, 16.938], [-3.647, 2.818, 18.758], [-0.9, 0.762, 18.756], [-4.038, -0.618, 18.773], [-1.628, 4.62, 18.783]]}, "structure_relaxed_in_r2scan": {"lattice_angstrom": [[-1.259, 6.541, 0.0], [-5.035, -4.361, 0.0], [1.146, 1.839, 35.788]], "species": ["Ge", "Pd", "Ge", "Pd", "Pd", "Ti", "Ti", "Ti", "Ge", "N", "N", "N", "N", "N", "N", "N", "C", "C", "C", "C", "C", "C", "C", "C", "C", "C", "C", "C", "C", "C", "C", "C", "C", "C", "C", "C", "C", "C", "C", "C", "C", "C", "C", "C", "C", "C", "C", "C", "C", "C", "C", "C", "C", "C", "C", "C", "C", "C", "C", "C", "C", "C", "C", "C", "C", "C", "C", "C", "C", "C", "C", "C", "C", "C", "C", "C", "C", "C", "C", "C", "C", "C", "C", "C", "C", "C", "C", "C", "C", "C", "C", "C", "C", "C", "C", "C", "C", "C", "C", "C", "C", "C", "C", "C", "C", "C", "C", "C", "C", "C", "C", "C", "C", "C", "C", "C", "C", "C", "C", "C", "C", "C", "C", "C", "C", "C", "C", "C", "C", "C", "C", "C", "C", "C", "C", "C", "C", "C", "C", "C", "C", "C", "C", "C", "C", "C", "C", "C", "C", "C", "C", "C", "C", "C", "C", "C", "N", "N", "N", "N", "N", "N", "N", "Ti", "Ge", "Ti", "Ti", "Ge", "Pd", "Ge", "Pd", "Pd", "Ti", "Ti", "Ti", "Ge", "Ge", "Ge", "Pd", "Pd", "Pd", "Ti", "Ti", "Ti", "Ge"], "cartesian_positions_angstrom": [[-0.298, -0.159, -15.322], [-1.493, 3.888, -15.204], [-4.088, -0.832, -15.215], [-2.454, 1.118, -15.098], [-4.356, 3.37, -15.037], [-5.112, -2.908, -13.297], [-5.143, 1.073, -13.32], [-2.389, -0.994, -13.18], [-2.65, 2.91, -13.193], [-6.174, 2.195, -12.083], [-2.729, 4.431, -12.011], [-3.957, -1.69, -11.978], [-3.549, 1.655, -11.976], [-2.68, 0.482, -11.939], [-5.075, -0.704, -11.911], [-1.074, 2.586, -11.903], [-6.272, 2.177, -10.642], [-2.572, 4.362, -10.586], [-3.792, -2.113, -10.543], [-3.752, 2.104, -10.555], [-2.533, 0.084, -10.528], [-1.238, 2.23, -10.488], [-5.053, -0.1, -10.481], [-5.02, 2.905, -10.126], [-1.27, 5.068, -10.084], [-2.53, -1.415, -10.039], [-1.24, 0.748, -10.057], [-2.533, 2.902, -10.019], [-3.797, 0.701, -9.967], [-5.035, -1.473, -9.888], [-5.034, 2.906, -8.518], [-1.265, 5.087, -8.504], [-2.522, -1.439, -8.487], [-2.524, 2.914, -8.48], [-1.247, 0.732, -8.495], [-3.784, 0.717, -8.454], [-5.03, -1.468, -8.414], [-5.039, 1.452, -7.98], [-1.26, -0.723, -7.983], [-2.516, 1.457, -7.967], [-3.782, 3.636, -7.986], [-5.031, -2.92, -7.956], [-1.26, 3.636, -7.956], [-3.775, -0.727, -7.934], [-5.042, 1.46, -6.431], [-2.513, 1.454, -6.424], [-1.256, -0.728, -6.43], [-5.028, -2.916, -6.42], [-3.785, 3.637, -6.436], [-3.77, -0.725, -6.409], [-1.269, 3.643, -6.42], [-3.777, 2.183, -5.922], [-2.528, 4.361, -5.91], [-6.295, 2.179, -5.905], [-1.254, 2.182, -5.912], [-5.036, 0.003, -5.914], [-2.511, 0.0, -5.906], [-3.776, -2.179, -5.902], [-2.522, 4.361, -4.369], [-3.779, 2.181, -4.377], [-0.006, -0.004, -4.364], [-2.519, 0.002, -4.366], [-5.038, 0.002, -4.373], [-1.258, 2.181, -4.369], [-3.778, -2.185, -4.364], [-5.035, -1.452, -3.855], [-1.261, 5.084, -3.853], [-3.779, 0.73, -3.856], [-5.038, 2.902, -3.854], [-1.261, 0.728, -3.853], [-2.519, 2.906, -3.858], [-2.519, -1.454, -3.855], [-5.036, -1.454, -2.313], [-1.259, 5.088, -2.313], [-3.777, 0.727, -2.313], [-5.036, 2.907, -2.313], [-1.259, 0.727, -2.313], [-2.518, 2.907, -2.313], [-2.518, -1.454, -2.313], [-3.777, -0.727, -1.799], [-5.036, 1.454, -1.799], [-2.518, 1.454, -1.799], [-3.777, 3.634, -1.799], [-5.036, -2.907, -1.799], [-1.259, 3.634, -1.799], [-1.259, -0.727, -1.799], [-3.777, -0.727, -0.257], [-5.036, 1.454, -0.257], [-2.518, 1.454, -0.257], [-3.777, 3.634, -0.257], [-5.036, -2.907, -0.257], [-1.259, 3.634, -0.257], [-1.259, -0.727, -0.257], [-2.518, 0.0, 0.257], [-3.777, 2.18, 0.257], [-1.259, 2.18, 0.257], [-2.518, 4.361, 0.257], [-3.777, -2.18, 0.257], [-5.036, 0.0, 0.257], [-1.259, 6.541, 0.257], [-2.518, 0.0, 1.799], [-3.777, 2.18, 1.799], [-1.259, 2.18, 1.799], [-2.518, 4.361, 1.799], [-3.777, -2.18, 1.799], [-5.036, 0.0, 1.799], [-1.259, 6.541, 1.799], [-1.259, 0.727, 2.313], [-2.518, 2.907, 2.313], [-5.036, -1.454, 2.313], [-1.259, 5.088, 2.313], [-2.518, -1.454, 2.313], [-3.777, 0.727, 2.313], [-5.036, 2.907, 2.313], [-1.259, 0.731, 3.853], [-2.514, 2.908, 3.856], [-5.033, -1.45, 3.854], [-1.264, 5.084, 3.859], [-2.519, -1.453, 3.855], [-3.775, 0.734, 3.852], [-5.031, 2.907, 3.855], [-3.776, -0.715, 4.366], [-5.036, -2.905, 4.358], [-3.77, 3.633, 4.371], [-5.035, 1.452, 4.367], [-1.263, -0.724, 4.37], [-2.514, 1.454, 4.377], [-1.255, 3.63, 4.378], [-5.035, -2.907, 5.889], [-3.78, -0.72, 5.903], [-3.77, 3.63, 5.912], [-5.027, 1.453, 5.907], [-1.254, -0.734, 5.915], [-2.513, 1.448, 5.926], [-1.254, 3.629, 5.929], [-3.785, -2.169, 6.381], [-6.276, 2.189, 6.397], [-3.765, 2.174, 6.436], [-1.253, 2.166, 6.441], [-2.52, -0.012, 6.434], [-2.509, 4.35, 6.44], [-5.038, 0.009, 6.442], [-3.793, -2.153, 7.876], [-5.007, -4.338, 7.908], [-3.761, 2.187, 7.988], [-2.524, -0.031, 7.991], [-2.507, 4.352, 7.994], [-1.258, 2.156, 8.014], [-5.05, 0.018, 8.008], [-4.993, 2.992, 8.438], [-2.551, -1.512, 8.447], [-1.227, 0.642, 8.479], [-1.272, 5.16, 8.483], [-5.068, -1.436, 8.516], [-3.781, 0.722, 8.523], [-2.491, 2.876, 8.561], [-4.771, 3.373, 9.841], [-2.767, -1.881, 9.854], [-1.022, 0.216, 9.872], [-1.402, 5.606, 9.902], [-3.798, 0.682, 9.952], [-5.109, -1.412, 9.949], [-2.432, 2.753, 10.068], [-0.973, 1.703, 11.045], [-2.274, 4.388, 11.089], [-4.09, 2.104, 11.091], [-3.807, -0.768, 11.15], [-4.218, -2.683, 13.167], [-2.027, -1.401, 13.189], [-2.869, 0.971, 13.184], [-1.33, 3.012, 13.29], [-5.371, 1.358, 13.346], [-3.758, 2.828, 15.041], [-0.95, 0.768, 15.046], [-4.102, -0.668, 15.023], [-1.748, 4.66, 15.119], [-2.935, 0.994, 16.869], [-4.206, -2.666, 16.872], [-2.089, -1.351, 16.97], [-1.332, 2.914, 16.876], [-5.39, 1.385, 16.905], [-3.726, 2.824, 18.712], [-0.971, 0.754, 18.729], [-4.127, -0.634, 18.706], [-1.679, 4.596, 18.762]]}}], "notes_on_the_results": {"notes": ["the search could add or remove atoms at the chemical potentials given, as if from a reservoir, and the interface energy includes what that gained; had the two crystals been their only source, with pure elements left over, the same cells would give 3.10 J/m², or less if those elements reacted in turn"]}, "run_times": ["structure search with the learned potential PET-MAD, 2 runs (185 to 212 atoms): 1,060 to 1,504 s each on 16 vCPUs (AMD EPYC).", "r²SCAN relaxation in our DFT code (185 atoms): 417 s on 16 vCPUs (Intel Xeon).", "r²SCAN single point in our DFT code (185 atoms): 1,784 s on 16 vCPUs (Intel Xeon)."]}